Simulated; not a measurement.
{"formula": "CoF2", "space_group": "Pa-3", "property": "refractive index and optical absorption", "method": {"name": "r²SCAN+U by independent particles, moved to HSE06's gap, without excitons, local fields, phonons or spin–orbit coupling", "program": "dft", "known_error": "We have no test on magnets, and in our tests on 54 other crystals with direct gaps over 1.2 eV, it missed the refractive index measured below the gap by 3% on average."}, "notes": ["In a magnet one shift for all transitions is crude, and those within an ion's own shell, which colour many such crystals, are missing. Its magnetic order, with its orbitals, has less symmetry than the given structure, and so adds to any difference between polarisations. Domains, or warmth, would average that part out.", "The onsets share the error of HSE06's gap. In our tests on 44 magnetic insulators of 3d metals, HSE06 missed the measured gap, mostly an edge of absorption, by 0.7 eV on average, and was usually too wide.", "The remaining notes are on the crystal's structure and ground state.", "In our tests on five chlorides and bromides, the gap in r²SCAN with a U was up to 1.5 eV too narrow. We have tested no fluoride, whose gap may be several eV too narrow.", "r²SCAN+U can choose the wrong magnetic order, or give one to a crystal that really has none."], "caution": "Some of these results are doubtful; see the notes after them.", "values": {"refractive_index_at_long_wavelengths": 1.59, "electronic_permittivity": 2.52, "refractive_index_at_589_nm": 1.6, "abbe_number": 63, "onset_of_direct_absorption_at_1_per_μm_eV": 5.21, "onset_above_band_gap_eV": 0.19, "onset_of_direct_absorption_at_10_per_μm_eV": 6.15, "direct_absorption_at_589_nm_per_μm": 0, "efficiency_of_an_ideal_solar_cell_0.5_μm_thick_by_direct_absorption_percent": 0.0}, "measured": ["Measured on CoF2 (rutile, P42/mnm): electronic permittivity 2.25 (single crystal, in the basal plane, 300 K, infrared reflectivity).", "Measured on CoF2 (P42/mnm): refractive index 1.524 (at 589 nm, middle principal value).", "Measured on CoF2 (P42/mnm): refractive index 1.547 (at 589 nm, along c)."], "structure": {"cell": {"a": 5.052}, "sites": [["Co", "4a", 0, 0, 0], ["F", "8c", 0.3342, 0.3342, 0.3342]], "relaxed_in": "r²SCAN+U (U = 2.3 eV on Co)", "starting_structure": "a calculated one from the Materials Cloud three-dimensional crystals database, as copied in the data set Massive Atomic Diversity"}, "ground_state": {"method": "r²SCAN+U", "program": "dft", "energy_above_hull_meV_per_atom": 25, "magnetic_order": "antiferromagnetic"}, "notes_on_the_results": {"notes": ["Every transition is moved up by 1.07 eV, which makes the least direct gap 5.02 eV, as in HSE06. That is also its band gap.", "The transition across r²SCAN+U's least direct gap, at Γ, is forbidden or nearly so: its Kane energy 2|p|²/m is under 0.01 eV. The first transition at that point whose mean Kane energy is 1 eV or more lies 2.37 eV higher.", "Some polarisation reaches 1 per μm at 5.19 eV, and at 5.29 eV all of them do, a spread of 0.10 eV.", "Up to 12 eV, the mean ε₂, smoothed, has peaks of 0.65 at 6.3 eV, 0.99 at 7.6 eV and 2.3 at 9.3 eV.", "The order of its spins splits polarisations that the given structure makes alike, so the spread of the onsets is unsure, and the birefringence may owe something to that order.", "The remaining notes are on the crystal's structure and ground state.", "The crystal lies 25 meV per atom above another structure of this formula, a measured one (COD 2103614) in space group P4_2/mnm."]}, "run_times": {"this_property": ["HSE06 single point with band energies (12 atoms, 54 k-points, bands at 6 k-points, spin-polarised): 38 s on 16 vCPUs (AMD EPYC).", "r²SCAN+U single point with independent-particle optics, 2 runs (12 atoms, 432 k-points, spin-polarised): 60 s (1 k-point for the optics, 40 empty bands) and 6.6 min (52 empty bands) on 16 vCPUs (AMD EPYC).", "Together these used 2.2 vCPU-hours."]}}